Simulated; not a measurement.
{"formula": "HfTa2Te6", "space_group": "C2/m", "property": "magnetic ground state among collinear orders", "method": {"name": "r²SCAN+rVV10", "program": "dft", "known_error": "On metals with no moment on V to Ni or in an f shell in our tests, it told rightly whether a magnet has a net moment or is an antiferromagnet in 4 of 7, gave moments to 7 of 18 that have no magnetic order, and made weak magnets' moments several times too large. Its competing phases and elements may have used any of our builds. Put on one zero, their energies agreed within 0.13 meV per atom in nine of ten, but about one magnetic run in fifty ended in another state."}, "notes": ["The moments are spins alone, and a site's is that within a sphere whose radius is about 0.4 of its atom's shortest bond.", "The values with spin–orbit coupling rest on a further run, with no atom moved and the spins started along c. All the others leave it out."], "caution": "Some of these results are doubtful; see the notes after them.", "structure": {"cell": {"a": 15.099, "b": 3.779, "c": 9.52, "beta": 110.58}, "sites": [["Hf", "2a", 0, 0, 0], ["Ta", "4i", 0.3232, 0, 0.6475], ["Te", "4i", 0.031, 0, 0.3146], ["Te", "4i", 0.3132, 0, 0.3535], ["Te", "4i", 0.3533, 0, 0.9644]], "relaxed_in": "r²SCAN+rVV10", "starting_structure": "a calculated one from the Alexandria database"}, "values": {"magnetic_order": "ferromagnetic", "kind_of_order_is_decided_in_this_method": false, "net_moment_μB_per_formula_unit": 0.64, "magnetisation_T": 0.03, "site_moments_μB": {"Ta": 0.19}, "spin_polarisation_at_fermi_level_percent": -2, "with_spin_orbit": {"net_spin_moment_μB_per_formula_unit": 0.39}, "without_it_on_the_same_k_points": {"net_spin_moment_μB_per_formula_unit": 0.42}, "list_of_orders": [{"order": "parallel spins", "energy_meV_per_magnetic_atom": 0}, {"order": "spins opposed in none of the Ta–Ta pairs at 3.49 Å and all at 6.86 Å (0.3 μB on Ta)", "energy_meV_per_magnetic_atom": 0.4}, {"order": "spins opposed in half of the Ta–Ta pairs at 3.49 Å and none at 6.86 Å", "energy_meV_per_magnetic_atom": 2.0}, {"order": "no moments", "energy_meV_per_magnetic_atom": 2.7}]}, "ground_state": {"method": "r²SCAN+rVV10", "program": "dft", "energy_above_hull_meV_per_atom": 41}, "notes_on_the_results": {"notes": ["By their coarse meshes of k-points, the list's energies can be several meV off.", "The polarisation is averaged over about 0.1 eV, and is negative since it favours the minority spin.", "The crystal's relaxation moved far from the starting structure.", "The magnetic order is undecided, since the lowest states are too close to rank with confidence. One of them has no moments, and the values are for another. DFT often gives a metal weak moments that the real one lacks, so this one's may not be real.", "No state is clearly lower than this one, of those found from 14 collinear starts. The list's distances and energies, per Ta, are from rougher runs with fewer k-points, on the structure relaxed from parallel spins. One rougher run, whose opposed spins are slight within the atomic spheres, ended 2.3 meV per Ta above parallel spins, and isn't counted among the other states.", "Its states at the Fermi level have no value with spin–orbit coupling, since the ground state and the further runs with it and without it don't all have the same net moment, which may or may not be the coupling's doing."]}}